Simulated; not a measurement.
{"formula": "KSb5S8", "space_group": "Pc", "property": "relaxed structure and ground state", "method": {"name": "PBEsol", "program": "VASP 6.6.1", "in_general": "The crystal is relaxed with density functional theory in VASP, a plane-wave PAW code, using PBEsol, a GGA functional, with spin. DFT starts from a learned potential's guess (PET-MAD or PET-OMat) where that lies near the starting structure, and from the starting structure too where the guess goes far. A few collinear magnetic orders are tried wherever a moment survives, and the relaxation keeps the starting symmetry unless such an order lowers it. All this is at 0 K, for perfectly ordered crystals, without zero-point energy, spin–orbit coupling, a Hubbard U or long-range dispersion forces. VASP gives the energies, forces and stresses, and our own optimiser moves the atoms and the cell, with the stress corrected for the finite cutoff."}, "structure": {"cell": {"a": 8.211, "b": 19.266, "c": 11.883, "beta": 131.89}, "sites": [["K", "2a", 0, 0.0494, 0], ["K", "2a", 0.0765, 0.4439, 0.2646], ["Sb", "2a", 0.0746, 0.1351, 0.7369], ["Sb", "2a", 0.2639, 0.263, 0.2531], ["Sb", "2a", 0.2809, 0.2274, 0.5517], ["Sb", "2a", 0.449, 0.3663, 0.0555], ["Sb", "2a", 0.5064, 0.0479, 0.4705], ["Sb", "2a", 0.5058, 0.4573, 0.7183], ["Sb", "2a", 0.6782, 0.1517, 0.2886], ["Sb", "2a", 0.685, 0.2119, 0.0033], ["Sb", "2a", 0.8733, 0.2848, 0.806], ["Sb", "2a", 0.9189, 0.3516, 0.5331], ["S", "2a", 0.0503, 0.1574, 0.2209], ["S", "2a", 0.0614, 0.3996, 0.8481], ["S", "2a", 0.0855, 0.1115, 0.5375], ["S", "2a", 0.0968, 0.4612, 0.5454], ["S", "2a", 0.2648, 0.2771, 0.7363], ["S", "2a", 0.2932, 0.2248, 0.0716], ["S", "2a", 0.4455, 0.0844, 0.9614], ["S", "2a", 0.4788, 0.4003, 0.268], ["S", "2a", 0.5116, 0.3441, 0.5956], ["S", "2a", 0.5192, 0.0352, 0.2721], ["S", "2a", 0.5524, 0.4903, 0.0512], ["S", "2a", 0.6438, 0.1951, 0.4701], ["S", "2a", 0.6604, 0.1663, 0.8009], ["S", "2a", 0.867, 0.3226, 0.006], ["S", "2a", 0.8942, 0.0201, 0.6927], ["S", "2a", 0.9074, 0.2923, 0.3413]], "relaxed_in": "PBEsol", "starting_structure": "a calculated one from the Materials Project", "before_relaxation": {"space_group": "Pc", "cell": {"a": 8.375, "b": 19.658, "c": 12.339, "beta": 131.91}, "sites": [["K", "2a", 0, 0.0506, 0], ["K", "2a", 0.0701, 0.4425, 0.2672], ["Sb", "2a", 0.0694, 0.1277, 0.739], ["Sb", "2a", 0.2727, 0.2591, 0.261], ["Sb", "2a", 0.2852, 0.2284, 0.5671], ["Sb", "2a", 0.4382, 0.3729, 0.059], ["Sb", "2a", 0.4984, 0.0451, 0.4709], ["Sb", "2a", 0.4991, 0.4591, 0.72], ["Sb", "2a", 0.6744, 0.1516, 0.2994], ["Sb", "2a", 0.695, 0.2163, 0.0095], ["Sb", "2a", 0.8708, 0.2893, 0.8156], ["Sb", "2a", 0.9265, 0.3507, 0.5367], ["S", "2a", 0.0456, 0.1606, 0.2173], ["S", "2a", 0.0553, 0.4003, 0.8542], ["S", "2a", 0.0817, 0.1117, 0.5479], ["S", "2a", 0.1004, 0.459, 0.5546], ["S", "2a", 0.2536, 0.2793, 0.734], ["S", "2a", 0.3062, 0.2233, 0.0896], ["S", "2a", 0.4256, 0.0807, 0.9591], ["S", "2a", 0.4696, 0.4059, 0.2628], ["S", "2a", 0.5157, 0.341, 0.6089], ["S", "2a", 0.5184, 0.037, 0.2827], ["S", "2a", 0.5389, 0.4934, 0.0532], ["S", "2a", 0.6364, 0.1969, 0.4676], ["S", "2a", 0.6543, 0.1684, 0.8114], ["S", "2a", 0.8676, 0.3228, 0.0107], ["S", "2a", 0.8795, 0.0176, 0.6876], ["S", "2a", 0.9205, 0.2935, 0.3573]]}}, "values": {"volume_Å3_per_atom": 24.99, "density_g_per_cm3": 4.29, "formation_energy_eV_per_atom": -0.412, "band_gap_eV": 1.32, "least_direct_gap_eV": 1.34, "magnetic_order": "none"}, "notes_on_the_results": {"notes": ["Relaxed KSb₅S₈: space group Pc, 56 atoms in the primitive cell, 24.99 Å³ per atom, 4.29 g/cm³", "Neighbours: K1 has 8 S (7 at 3.10 to 3.36 and 1 at 3.90 Å) [1 more S at 4.04 Å]. K2 has 9 S at 3.20 to 3.63 Å. Sb1 and Sb10 have 5 S (3 at 2.47 to 2.61 and 2 at 2.94 to 3.22 Å) [1 more S at 3.53 to 3.54 Å]. Sb2 has 5 S at 2.44 to 3.12 Å [1 more S at 3.48 Å]. Sb3 has 6 S (5 at 2.48 to 2.76 and 1 at 3.30 Å) [1 more S at 3.75 Å]. Sb4 has 5 S (3 at 2.46 to 2.55 and 2 at 3.07 to 3.26 Å) [SbS₃ trigonal pyramid; 1 more S at 3.46 Å]. Sb5 has 4 S (3 at 2.44 to 2.59 and 1 at 3.05 Å) [SbS₄, all to one side, with angles of 81 to 168°; 1 more S at 3.53 Å]. Sb6 has 4 S at 2.47 to 2.85 Å [SbS₄, all to one side, with angles of 80 to 161°]. Sb7 has 6 S at 2.50 to 3.24 Å [1 more S at 3.64 Å]. Sb8 has 5 S (3 at 2.44 to 2.59 and 2 at 2.97 to 2.99 Å) [1 more S at 3.47 Å]. Sb9 has 5 S at 2.52 to 2.94 Å [1 more S at 3.52 Å]. S1 has 3 Sb (2 at 2.54 and 1 at 3.30 Å, the nearest two 93° apart) and 1 K at 3.15 Å. S2 has 3 Sb (1 at 2.48, 1 at 2.55 and 1 at 3.22 Å, the nearest two 100° apart) and 1 K at 3.20 Å. S3 and S14 have 3 Sb at 2.47 to 2.79 Å and 1 K at 3.14 to 3.29 Å. S4, S10, S11 and S15 have 2 Sb at 2.44 to 2.55 Å (98 to 115° apart) and 2 K at 3.19 to 3.36 Å. S5 has 4 Sb (2 at 2.48 to 2.61 and 2 at 2.99 to 3.15 Å, the nearest two 94° apart). S6 has 4 Sb (1 at 2.44 and 3 at 2.78 to 3.07 Å) and 1 K at 3.90 Å. S7 has 4 Sb (2 at 2.55 to 2.59 and 2 at 2.97 to 3.24 Å, the nearest two 119° apart). S8 has 4 Sb (1 at 2.46 and 3 at 2.85 to 3.12 Å) and 1 K at 3.38 Å. S9 has 3 Sb (1 at 2.54, 1 at 2.64 and 1 at 2.76 Å) and 1 K at 3.63 Å. S12 has 4 Sb at 2.50 to 3.05 Å. S13 has 3 Sb (1 at 2.44, 1 at 2.75 and 1 at 2.85 Å) and 1 K at 3.10 Å. S16 has 5 Sb (2 at 2.49 to 2.64 and 3 at 3.11 to 3.47 Å, the nearest two 92° apart) and 1 K at 3.60 Å. The shortest Sb–Sb distance is 3.52 Å and K–Sb 3.85 Å.", "DFT ends in this structure both from the starting structure and from a learned potential's guess.", "Formation energy: −0.412 eV per atom, from bcc K (space group Im-3m), rhombohedral Sb (space group R-3m) and orthorhombic S₈ (space group Fddd).", "Magnetism: no moments survive from a start with parallel spins.", "Band gap (PBEsol): 1.32 eV, indirect, from a point near k = (0.28, 0.04, 0.12) to a point near k = (0.18, 0.04, 0.13). At their nearest, the two edges' k-points lie 0.09 Å⁻¹ apart. The least direct gap is 1.34 eV, at a point near k = (0.22, 0.05, 0.13). Here k is in the reciprocal axes of the conventional cell."]}, "run_times": {"this_calculation": ["The learned potential PET-MAD, first guess at the structure, which DFT may not use (56 atoms): 15 s on 4 vCPUs (Intel Xeon).", "VASP, PBEsol single point, 3 runs (56 atoms): from 7.3 min (4 k-points, spin-polarised, light settings) to 33 min (16 k-points) on 32 vCPUs, summing to 49 min.", "The learned potential PET-OMat, finite-difference Hessian to precondition DFT's relaxation, 2 runs (56 atoms): 35 to 36 s each on 4 vCPUs (AMD EPYC).", "VASP, PBEsol relaxation, 2 runs (56 atoms, 4 k-points): 38 min (8 steps) and 54 min (6 steps) on 32 vCPUs.", "VASP, PBEsol single point with band energies (56 atoms, 8 k-points, bands at 134 k-points): 4.9 h on 32 vCPUs (Intel Xeon).", "Together these used 232 vCPU-hours."]}}